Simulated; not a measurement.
{"formula": "SrNi3In2", "space_group": "P6/mmm", "property": "Bader charges", "method": {"name": "r²SCAN, with Bader's analysis of the density", "program": "our DFT code", "known_error": "In our tests on over 100 crystals, our DFT code's and VASP's mean charges of an element differed by 0.01 e in the median, and by about 0.3 e at most, in perchlorates, where our DFT code's match a calculation with all the electrons."}, "notes": ["A Bader charge is not an oxidation state: in a salt it's usually smaller, and in an alloy it also counts how the atoms share the space.", "Our own script averages the atoms' charges, and gives any maximum of the density on a bond between two like atoms of a non-metal or metalloid to those atoms.", "Electrons between the atoms, as in an electride, count as an atom's unless the density has a maximum there."], "structure": {"cell": {"a": 5.615, "c": 4.054}, "sites": [["Sr", "1a", 0, 0, 0], ["Ni", "3g", 0.5, 0, 0.5], ["In", "2c", "1/3", "2/3", 0]], "relaxed_in": "r²SCAN", "starting_structure": "a calculated one from the Alexandria database"}, "values": {"mean_charges_e": {"Sr": 1.34, "Ni": -0.46, "In": 0.01}, "mean_basin_volumes_Å3": {"Sr": 18.8, "Ni": 17.6, "In": 19.5}}, "ground_state": {"method": "r²SCAN", "program": "our DFT code", "energy_above_hull_meV_per_atom": 146, "magnetic_order": "none"}, "run_times": {"this_property": ["Our DFT code, r²SCAN single point with Bader charges (6 atoms, 972 k-points): 19 s on 4 vCPUs (AMD EPYC)."]}}